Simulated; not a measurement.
{"formula": "K4PdP2S8", "space_group": "P-1", "property": "vacancy", "of": {"defect": "S vacancy", "site": ["S", "2i", 0.2177, 0.533, 0.8214], "charge": 0}, "method": {"name": "r²SCAN+rVV10 supercell, relaxed in a fixed cell", "program": "dft", "known_error": "In 25 pure metals the vacancy's energy was 0.3 eV from the measured one on average and up to 1.1 eV off, and five vacancies other than O's in compounds with a gap were 0.2 to 1.1 eV too low; no alloy or metallic compound was checked, and of magnetic compounds only two oxides, whose O vacancies were 0.3 and 0.9 eV too high."}, "notes": ["It is in a supercell of 60 atoms that repeats every 12.0 Å.", "In the compound the chemical potential of S is at most its element's, and wherever it is lower, the vacancy costs less by as much.", "Only the neutral defect was calculated, though in a crystal with a gap a charged one may cost less.", "An element's sites are numbered in the order in which the structure lists them.", "The remaining notes are on the crystal's structure and ground state.", "The gap in r²SCAN+rVV10 is typically 20 to 30% too narrow, by our tests."], "structure": {"cell": {"a": 6.335, "b": 6.812, "c": 8.939, "alpha": 88.46, "beta": 81.84, "gamma": 84.4}, "sites": [["K", "2i", 0.2486, 0.7848, 0.5289], ["K", "2i", 0.2962, 0.3341, 0.1409], ["Pd", "1a", 0, 0, 0], ["P", "2i", 0.1728, 0.2719, 0.7371], ["S", "2i", 0.1369, 0.8074, 0.1923], ["S", "2i", 0.2177, 0.533, 0.8214], ["S", "2i", 0.2446, 0.2629, 0.5098], ["S", "2i", 0.3289, 0.041, 0.8492]], "relaxed_in": "r²SCAN+rVV10", "starting_structure": "a calculated one from the Materials Project"}, "values": {"formation_energy_with_its_atom_put_in_its_element_eV": 1.47, "the_same_with_no_atom_moved_eV": 1.74, "element_as": "orthorhombic S₈ (space group Fddd)", "change_of_net_moment_muB": 0.0}, "ground_state": {"method": "r²SCAN+rVV10", "program": "dft", "energy_above_hull_meV_per_atom": 0, "magnetic_order": "none"}, "notes_on_the_results": {"notes": ["Of the sites that DFT relaxed, the cheapest is S2.", "Relaxing moves the nearest atom, P, by 0.23 Å inwards.", "The crystal's gap in r²SCAN+rVV10 is 1.90 eV, and the vacancy leaves 2.0 electrons in it, about 0.3 eV above the valence band.", "A learned potential (PET-OMat) gave DFT its first guesses, and found no other low minimum by pushing the atoms around this vacancy. Also relaxed: S4, 0.21 eV higher (its largest move is S's 0.98 Å and its shortest new contact is P–Pd at 2.34 Å); S3, 0.32 eV higher (its largest move is S's 0.45 Å and its shortest new contact is K–P at 3.40 Å); S1, 0.32 eV higher (its largest move is S's 0.58 Å and its shortest new contact is P–Pd at 2.35 Å)."]}, "run_times": {"this_property": ["The learned potential PET-OMat, relaxations of a supercell with a vacancy (59 atoms, 4 defect positions): 60 s on 16 vCPUs (Intel Xeon).", "r²SCAN+rVV10 relaxation in a fixed cell, 8 runs (8 k-points): from 31 s (59 atoms, 6 steps) to 75 s (59 atoms, 11 steps) on 16 vCPUs (AMD EPYC), summing to 6.2 min.", "r²SCAN+rVV10 single point, 20 runs: from 10 s (15 atoms, 48 k-points) to 45 s (59 atoms, 8 k-points, spin-polarised) on 16 vCPUs (AMD EPYC), summing to 10 min.", "r²SCAN+rVV10 single point (15 atoms, 32 k-points): 15 s on 4 vCPUs (AMD EPYC).", "Together these used 4.7 vCPU-hours.", "Its runs, timed or not, include those on the perfect crystal, but not any shared ones behind its element's energy."]}}